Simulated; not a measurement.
{"formula": "Sr7CaMn2Fe6O24", "space_group": "Amm2", "property": "band gap", "method": {"name": "HSE06, without phonons or spin–orbit coupling", "program": "dft", "known_error": "In our tests HSE06 and r²SCAN disagreed on which magnets are half-metals, as on Co₂MnSi and Co₂FeSi, and we have no test of one spin's gap against measurement."}, "notes": ["HSE06 exaggerates a metal's splitting of the spins, and can make a half-metal of one that really has no such gap, or no moments.", "The calculation keeps the crystal's symmetry, so it could miss a gap that needs orbitals or charges to order, or atoms to pair.", "The remaining notes are on the crystal's structure and ground state.", "r²SCAN+U can choose the wrong magnetic order, or give one to a crystal that really has none."], "caution": "The crystal's structure or ground state is in some doubt; see the notes after the results.", "structure": {"cell": {"a": 7.639, "b": 10.85, "c": 10.873}, "sites": [["Sr", "2a", 0, 0, 0], ["Sr", "2a", 0, 0, 0.4992], ["Sr", "2b", 0.5, 0, -0.001], ["Sr", "4d", 0, 0.2484, 0.2498], ["Sr", "4e", 0.5, 0.2489, 0.2499], ["Ca", "2b", 0.5, 0, 0.4986], ["Mn", "4c", 0.2509, 0, 0.2505], ["Fe", "4c", 0.2509, 0, 0.7488], ["Fe", "8f", 0.2508, 0.2491, 0.4996], ["O", "2a", 0, 0, 0.237], ["O", "2a", 0, 0, 0.7424], ["O", "2b", 0.5, 0, 0.2706], ["O", "2b", 0.5, 0, 0.7558], ["O", "4d", 0, 0.2522, 0.509], ["O", "4e", 0.5, 0.2439, 0.4907], ["O", "8f", 0.2636, 0.1245, 0.1255], ["O", "8f", 0.2445, 0.1246, 0.8734], ["O", "8f", 0.2383, 0.124, 0.3747], ["O", "8f", 0.26, 0.1224, 0.6237]], "relaxed_in": "r²SCAN+U (U = 1.7 eV on Mn and 2.5 eV on Fe)", "starting_structure": "a calculated one from the Materials Project"}, "values": {"band_gap_eV": 0.0, "gap_of_one_spin_eV": 1.83, "sizes_of_the_largest_moments_within_atomic_spheres_μB": {"Fe": 3.54, "Mn": 2.81}}, "ground_state": {"method": "r²SCAN+U", "program": "dft", "energy_above_hull_meV_per_atom": 19, "band_gap_eV": 0.0, "magnetic_order": "ferromagnetic"}, "notes_on_the_results": {"notes": ["It is a half-metal in HSE06: the minority spin has a gap of 1.83 eV, with the Fermi level about 0.5 eV above the gap's lower edge.", "In r²SCAN+U it isn't a half-metal.", "The remaining notes are on the crystal's structure and ground state.", "The crystal comes out as a metal with its U, which suits insulators: a U favours moments, and an order of charges or orbitals that would open a gap can be missed."]}, "run_times": {"this_property": ["HSE06 single point with band energies, 2 runs (40 atoms, 32 k-points, bands at 3 k-points, spin-polarised): 2.3 to 2.7 min each on 32 vCPUs (AMD EPYC).", "PBEsol+U single point, 6 runs (40 atoms, 8 k-points, spin-polarised): 25 to 49 s each on 4 vCPUs (AMD EPYC), summing to 3.8 min.", "PBEsol+U search for the lowest filling of the orbitals (40 atoms, 8 k-points, spin-polarised, light settings): 7.5 min on 4 vCPUs (AMD EPYC).", "Together these used 3.4 vCPU-hours."]}}